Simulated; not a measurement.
{"formula": "Y2MgGe2", "space_group": "P4/mbm", "property": "surface energy and work function", "of": {"face": "(1 0 0)", "terminations": ["Mg, with Ge at 0.89 Å beneath it as cut", "Ge, with Y at 0.40 Å beneath it as cut"]}, "method": {"name": "r²SCAN on a slab", "program": "dft", "known_error": "In our r²SCAN tests, work functions were 0.2 eV too low on average and up to 0.7 (37 faces of 16 crystals), and five elements' mean surface energies within 21% of measurement; compounds' are untested."}, "notes": ["The surface stress is rough: in our test on one face of a metal, it went from 0.8 to 1.9 N/m with the mesh and the thickness.", "The slab's two sides differ, so its energy and stress are their means, and any pair of numbers is in the order of the terminations.", "The slab is bare and stoichiometric. A learned potential (PET-OMat) chose its cut and starting positions, from which r²SCAN relaxed it, with its middle held. A reconstruction may have been missed, and no other thickness was tried."], "values": {"mean_surface_energy_J_per_m2": 1.26, "work_function_eV": [3.88, 3.82], "mean_tensile_surface_stress_averaged_over_directions_N_per_m": 0.7, "outer_atoms_move_out_from_slab_middle_A": [{"Mg": -0.05}, {"Ge": -0.13}]}, "structure": {"cell": {"a": 7.264, "c": 4.242}, "sites": [["Y", "4g", 0.1781, 0.6781, 0], ["Mg", "2b", 0, 0, 0.5], ["Ge", "4h", 0.3775, 0.8775, 0.5]], "relaxed_in": "r²SCAN", "starting_structure": "a calculated one from the Materials Project", "slab": {"atoms": 20, "thickness_A": 14.5, "surface_cell": {"a": 4.24, "b": 7.26, "gamma": 90.0}}}, "ground_state": {"method": "r²SCAN", "program": "dft", "energy_above_hull_meV_per_atom": 0, "magnetic_order": "none"}, "notes_on_the_results": {"notes": ["The cut breaks 13.0 Y–Ge (3.07 Å), 13.0 Y–Mg (3.41 Å), 6.5 Mg–Ge (2.88 Å), 3.2 Ge–Ge (2.52 Å) and 3.2 Y–Y (3.66 Å) bonds per nm², for the two new faces together.", "Another cut of this face gives 1.26 J/m²."]}, "run_times": {"this_property": ["The learned potential PET-OMat, first guess at the structure, which DFT may not use (10 atoms): 14 s on 4 vCPUs (AMD EPYC).", "The learned potential PET-OMat, screening and relaxations of candidate slabs, 4 runs (at most 112 atoms): from 27 s (1 face) to 2.5 min (12 faces) on 16 vCPUs, summing to 4.0 min.", "r²SCAN relaxation in a fixed cell, 2 runs (cell with vacuum): 92 s (20 atoms, 45 k-points, 4 steps) and 2.0 min (30 atoms, 36 k-points, 5 steps) on 4 vCPUs.", "r²SCAN relaxation in a fixed cell (40 atoms, 27 k-points, cell with vacuum, 4 steps): 4 s on one H100 GPU.", "r²SCAN relaxation in a fixed cell, 2 runs (30 atoms, cell with vacuum, 6 steps): 35 s (25 k-points) and 1.8 min (36 k-points) on 16 vCPUs (Intel Xeon).", "r²SCAN single point, 6 runs: from 23 s (10 atoms, 936 k-points) to 9.4 min (40 atoms, 52 k-points, cell with vacuum) on 4 vCPUs, summing to 24 min.", "r²SCAN single point, 3 runs: from 9 s (10 atoms, 1,024 k-points) to 68 s (30 atoms, 78 k-points, cell with vacuum) on 16 vCPUs (Intel Xeon), summing to 1.9 min.", "Together these used 4.1 vCPU-hours and 4 s of an H100.", "These runs were for 5 cuts of its faces together."]}}